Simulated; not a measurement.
{"material": "A free film of polar orthorhombic (Pca2₁) Hf0.5Zr0.5O2 with (010) faces, 6 layers of cations thick, at its crystal's own lattice, with 1 × (O replaced by 2 F) on each face of the cell", "series": ["A free film of polar orthorhombic (Pca2₁) Hf0.5Zr0.5O2 with (010) faces, 6 layers of cations thick, at its crystal's own lattice, with both faces ended alike. What changes is the ending.", "A free film of a compound in the phase polar orthorhombic (Pca2₁) with (010) faces, 6 layers of cations thick, at its crystal's own lattice, with 1 × (O replaced by 2 F) on each face of the cell. What changes is the compound.", "A free film of Hf0.5Zr0.5O2 with faces that come from the fluorite cube's {100}, 6 layers of cations thick, at its crystal's own lattice, with 1 × (O replaced by 2 F) on each face of the cell. What changes is the phase and its face.", "A free film of polar orthorhombic (Pca2₁) Hf0.5Zr0.5O2 with (010) faces, 6 layers of cations thick, at its crystal's own lattice, with n × (O replaced by 2 F) on each face of the cell. What changes is the number n."], "method": "Plane-wave PAW DFT in VASP 6.6.1, with static nuclei and a 600 eV cutoff, on a neutral periodic film of Zr6Hf6O22F4 with 14 Å of vacuum and a dipole correction. It was cut from the crystal's r²SCAN+rVV10 structure (indexed on a cell of 5.248, 5.039 and 5.061 Å at 90.0°, 90.2° and 90.0°), with a face of 5.061 × 5.248 Å at 90.2°. Hf and Zr fill alternate planes, which cross the film. Energies are on a 2×2 k-mesh that is shifted off Γ. Levels are on a 2×2 one with Γ, which can miss a band's edge, and so are HSE06's energies, as differences from r²SCAN+rVV10's. One-shot HSE06 is HSE06's energy and levels on r²SCAN+rVV10's orbitals, without self-consistency. There is no vibrational energy, substrate or electrode. The learned potential PET-MAD, with an electrostatic term of ours, relaxed 429 arrangements of a face on 1 cut of the crystal, with the inside held, and then 48 whole films. It also relaxed 9 starts made from the forms that like films take at another thickness or strain, in a smaller cell or in a like compound, or from its own with Hf and Zr exchanged. With steps from PET-MAD, r²SCAN+rVV10 relaxed 3 structures, and this is the lowest that keeps the phase. The others ended +0.03 and +0.06 eV from it. No larger cell was searched, and no other phase unless this film or a like one fell into it. Every atom was free, with no symmetry. The other functionals' values are single points on that structure and on its crystal's. By our own marks, a film keeps its phase if at most a twentieth of its middle layers' bonds break, as few are new, and as vectors they lie within 0.35 Å of the crystal's on average. A bond that moves by over 1.2 Å counts as broken.", "known_errors": ["We have no measured energy for this sort of ending.", "The crystals' ionisation energies in HSE06, one-shot or self-consistent, against 9 from photoemission on oxides and GaN: 7% off on average (our mark is 10%), and 3 are too large in size; the changes between them are 71% off (mark 50%), and 24 of 27 go the right way. This missed our marks.", "A search with twice the effort, from another seed, found a lower form, by over 0.02 J/m², in 3 of 34 films with an ending or moved ions that keep their phase. The largest gain was 0.09 J/m², or 8% of their mean surface energy.", "The records give the forms so found, but a film with no such start may have missed as much.", "In PBEsol, Quantum ESPRESSO's energies for each area differ from VASP's by 1.1% on average, in 82 of our bare films.", "On average over the 306 of our bare Hf0.5Zr0.5O2 films that had both, one-shot HSE06 differs from self-consistent HSE06 by 0.2% in the energy for each area, +0.05 eV (+0.6%) in the ionisation energy and +0.13 eV (+2.4%) in the gap."], "doubts": ["Some of these results are doubtful; see the notes after them."], "thickness_at_the_crystal's_density_nm": 1.51, "r²SCAN+rVV10_phase": "Of the 40 bonds that its middle has as cut, it has broken 0, and it has made 0 new. As vectors they lie 0.05 Å from the crystal's. The coordination there is 6.8. So it keeps its phase.", "energies": {"about": "The film's energy over that of its crystal and the gases, for the area of its two faces, so it's their mean. The cell takes up 4 HF and gives off 2 H2O, as free molecules at 0 K.", "surface_energy_J_per_m2": {"r²SCAN+rVV10": 0.552, "r²SCAN": 0.351, "PBEsol": 0.37, "LDA": 0.447, "one-shot HSE06": 0.345, "HSE06": 0.341, "spread_as_percent_of_the_main_value": 38}, "the_compound's_usual_phase": "monoclinic (P2₁/c)", "the_film's_energy_over_that_phase's_crystal_and_the_gases_meV_per_cation": {"r²SCAN+rVV10": 191.1, "r²SCAN": 151.6, "PBEsol": 157.5, "LDA": 167.0, "one-shot HSE06": 161.5, "HSE06": 160.7}, "its_own_crystal's_part_of_that_meV_per_cation": {"r²SCAN+rVV10": 38.7, "r²SCAN": 54.6, "PBEsol": 55.2, "LDA": 43.3, "one-shot HSE06": 66.1, "HSE06": 66.5}, "coverage": "3.76 × (O replaced by 2 F) per nm²", "energy_of_the_change_from_the_bare_film_eV": {"for": "each (O replaced by 2 F)", "r²SCAN+rVV10": -2.735, "r²SCAN": -2.67, "PBEsol": -2.379, "LDA": -2.614, "one-shot HSE06": -2.466, "HSE06": -2.466, "methods_agree_on_the_sign": "yes"}}, "r²SCAN+rVV10_stress": {"about": "The film's stress beyond its crystal's, as the mean of its two faces. It's positive where a face would shrink, and x is along the cell's first axis.", "surface_stress_N_per_m": {"xx": -1.26, "yy": 1.01, "xy": -0.71}}, "r²SCAN+rVV10_polarisation": {"cations'_mean_shift_against_the_anions_along_x_y_and_the_normal_A": {"in_the_crystal": [-0.288, 0.015, 0.0], "in_the_film's_middle": [-0.3, 0.017, 0.0]}, "about_that_shift": "The film's is the crystal's, plus the mean change in each middle cation's offset from the centre of the 8 anions that are its nearest in the unstrained crystal.", "that_shift_in_the_middle_along_the_crystal's_as_percent_of_it": 104}, "levels_eV": {"the_top's_vacuum_over_the_bottom's": {"r²SCAN+rVV10": -0.01, "r²SCAN": -0.01, "PBEsol": -0.01, "LDA": -0.01, "HSE06": -0.01}, "about_the_edges": "Against the vacuum beside each face. The film's own edges are its last filled and first empty levels, wherever in the film they lie. The crystal's edges are those of the bulk, placed by the mean potential at the middle layers' cations, so they leave out surface states and confinement.", "the_film's_own_edges": {"r²SCAN+rVV10": {"top": {"ionisation_energy": 8.94, "electron_affinity": 4.34}, "bottom": {"ionisation_energy": 8.95, "electron_affinity": 4.35}, "gap": 4.61}, "one-shot HSE06": {"top": {"ionisation_energy": 9.7, "electron_affinity": 3.86}, "bottom": {"ionisation_energy": 9.72, "electron_affinity": 3.87}, "gap": 5.85}, "HSE06": {"top": {"ionisation_energy": 9.76, "electron_affinity": 4.02}, "bottom": {"ionisation_energy": 9.78, "electron_affinity": 4.03}, "gap": 5.75}}, "the_crystal's_edges": {"r²SCAN+rVV10": {"top": {"ionisation_energy": 8.91, "electron_affinity": 4.33}, "bottom": {"ionisation_energy": 8.92, "electron_affinity": 4.35}, "gap": 4.57}, "one-shot HSE06": {"top": {"ionisation_energy": 9.66, "electron_affinity": 3.87}, "bottom": {"ionisation_energy": 9.67, "electron_affinity": 3.88}, "gap": 5.8}, "HSE06": {"top": {"ionisation_energy": 9.74, "electron_affinity": 4.03}, "bottom": {"ionisation_energy": 9.75, "electron_affinity": 4.04}, "gap": 5.71}}, "change_in_the_crystal's_ionisation_energy_from_the_bare_film_as_the_faces'_mean": {"r²SCAN+rVV10": 1.19, "one-shot HSE06": 1.19, "HSE06": 1.27, "methods_agree_on_the_sign": "yes"}}, "r²SCAN+rVV10_structure": {"about": "Coordinations are Hoppe's effective ones, with their weighted bond lengths. An anion's charge is Bader's, with its hydrogens'. A face's anions are those down to 1.2 Å under its outer layer of cations.", "space_group_within_0.05_A": "P1", "its_cut_leaves_two_like_faces": true, "the_crystal": {"coordination": 6.8, "bond_A": 2.139, "bader_charge_e": 2.67, "anions": ["4 O on 3 cations at 2.11 Å, -1.33 e", "4 O on 4 cations at 2.18 Å, -1.34 e"]}, "layers_of_cations_from_the_top": {"coordination": [5.8, 6.8, 6.8, 6.8, 6.8, 5.8], "bond_A": [2.082, 2.138, 2.142, 2.143, 2.138, 2.082], "bader_charge_e": [2.67, 2.66, 2.67, 2.67, 2.66, 2.66]}, "spacings_between_them_A": [2.33, 2.699, 2.331, 2.699, 2.328], "their_changes_from_the_crystal's_percent": [-0.6, 0.1, -0.5, 0.2, -0.7], "each_face's_anions_and_any_foreign_ones_inside": {"top": ["1 F on 1 cation at 1.91 Å, -0.69 e", "1 F on 2 cations at 2.10 Å, -0.74 e", "1 O on 2 cations at 1.97 Å, -1.19 e", "2 O on 4 cations at 2.20 Å, -1.36 e"], "bottom": ["1 F on 1 cation at 1.91 Å, -0.69 e", "1 F on 2 cations at 2.10 Å, -0.74 e", "1 O on 2 cations at 1.97 Å, -1.19 e", "2 O on 4 cations at 2.20 Å, -1.36 e"]}, "cell_A": [[5.061, 0.0, 0.0], [-0.019, 5.248, 0.0], [0.0, 0.0, 29.5]], "fractional_positions": {"F": "0.3671 0.3554 0.7629; 0.3976 0.8677 0.7440; 0.3958 0.3664 0.2563; 0.3576 0.8529 0.2371", "O": "0.9054 0.6888 0.7424; 0.9924 0.2443 0.6823; 0.4854 0.2706 0.6760; 0.4859 0.7500 0.6648; 0.9875 0.7666 0.6591; 0.6144 0.1231 0.5988; 0.1102 0.3691 0.5984; 0.6110 0.6252 0.5725; 0.1224 0.8723 0.5718; 0.9962 0.2386 0.5074; 0.4936 0.2648 0.5073; 0.4936 0.7648 0.4930; 0.9962 0.7385 0.4929; 0.1218 0.3722 0.4285; 0.6106 0.1252 0.4278; 0.1096 0.8690 0.4019; 0.6135 0.6230 0.4015; 0.9864 0.2661 0.3412; 0.4846 0.2496 0.3356; 0.4841 0.7702 0.3241; 0.9908 0.7437 0.3182; 0.9025 0.1875 0.2580", "Hf": "0.2291 0.5430 0.7126; 0.2438 0.0433 0.6311; 0.2448 0.5367 0.5395; 0.2446 0.0366 0.4607; 0.2427 0.5431 0.3692; 0.2269 0.0424 0.2877", "Zr": "0.7404 0.9551 0.7077; 0.7394 0.4688 0.6312; 0.7462 0.9689 0.5398; 0.7460 0.4689 0.4605; 0.7382 0.9684 0.3691; 0.7388 0.4545 0.2927"}}, "notes_on_the_results": {"doubts": ["The bare film that its change counts from is only metastable, 0.40 J/m² over one that has left the phase, in r²SCAN+rVV10."]}, "run_times": ["a crystal's r²SCAN+rVV10 relaxation in VASP, with steps from PET-MAD, 2 runs (12 atoms): 255 to 281 s each on 16 vCPUs (AMD EPYC, Intel Xeon).", "a search of the faces with the learned potential PET-MAD, 5 runs (36 to 38 atoms): 102 to 214 s each on 16 vCPUs (AMD EPYC, Intel Xeon).", "a film's r²SCAN+rVV10 relaxation in VASP, with steps from PET-MAD, 8 runs (36 to 38 atoms): 579 to 1,579 s each on 16 vCPUs (AMD EPYC, Intel Xeon).", "relaxations with the learned potential PET-MAD, 10 runs (36 to 38 atoms): 23 to 117 s each on 8 vCPUs (AMD EPYC, Intel Xeon).", "a film's single points in VASP, in r²SCAN+rVV10, r²SCAN, PBEsol and the LDA, with Bader's charges by critic2, 2 runs (36 to 38 atoms): 504 to 537 s each on 16 vCPUs (AMD EPYC, Intel Xeon).", "a film's one-shot HSE06 single point in VASP, after one in r²SCAN+rVV10, 2 runs (36 to 38 atoms): 347 to 392 s each on 16 vCPUs (AMD EPYC, Intel Xeon).", "a film's HSE06 single point in VASP, after one in r²SCAN+rVV10, 2 runs (36 to 38 atoms): 1,589 to 2,474 s each on 32 vCPUs (AMD EPYC).", "a crystal's single points in VASP, in r²SCAN+rVV10, r²SCAN, PBEsol and the LDA, with Bader's charges by critic2 (12 atoms): 218 s on 8 vCPUs (AMD EPYC).", "a crystal's one-shot HSE06 single point in VASP, after one in r²SCAN+rVV10, 3 runs (12 atoms): 122 to 210 s each on 8 vCPUs (AMD EPYC).", "a crystal's HSE06 single point in VASP, after one in r²SCAN+rVV10 (12 atoms): 890 s on 16 vCPUs (AMD EPYC).", "a crystal's single points in VASP, in r²SCAN+rVV10, r²SCAN, PBEsol and the LDA, with Bader's charges by critic2, 2 runs (12 atoms): 169 to 322 s each on 16 vCPUs (AMD EPYC).", "a crystal's HSE06 single point in VASP, after one in r²SCAN+rVV10, 2 runs (12 atoms): 929 to 1,161 s each on 32 vCPUs (AMD EPYC).", "a molecule's r²SCAN+rVV10 relaxation in VASP, and its single points in the other functionals, 2 runs (2 to 3 atoms): 457 to 496 s each on 16 vCPUs (AMD EPYC)."]}